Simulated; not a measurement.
{"formula": "HfTi5N4", "space_group": "C2/m", "property": "band gap", "method": {"name": "HSE06, without phonons or spin–orbit coupling", "program": "dft", "known_error": "In our tests HSE06 closed several narrow gaps, of up to 0.3 eV, and an optical one of 0.75 eV. A zero can also be false where the real crystal has a lower symmetry."}, "notes": ["The calculation keeps the crystal's symmetry, so it could miss a gap that needs orbitals or charges to order, or atoms to pair."], "structure": {"cell": {"a": 13.018, "b": 3.056, "c": 6.128, "beta": 104.74}, "sites": [["Hf", "2a", 0, 0, 0], ["Ti", "2c", 0, 0, 0.5], ["Ti", "4i", 0.3262, 0, 0.6771], ["Ti", "4i", 0.3338, 0, 0.1506], ["N", "4i", 0.1716, 0, 0.0885], ["N", "4i", 0.4949, 0, 0.7358]], "relaxed_in": "r²SCAN", "starting_structure": "a calculated one from the Alexandria database"}, "values": {"band_gap_eV": 0.0}, "ground_state": {"method": "r²SCAN", "program": "dft", "energy_above_hull_meV_per_atom": 78, "band_gap_eV": 0.0, "band_gap_with_spin_orbit_eV": 0.0, "magnetic_order": "none"}, "run_times": {"this_property": ["HSE06 single point with band energies (10 atoms, 135 k-points, bands at 15 k-points): 2.0 min on 16 vCPUs (AMD EPYC).", "HSE06 single point (10 atoms, 135 k-points): 34 s on 16 vCPUs (AMD EPYC).", "Together these used 41 vCPU-minutes."]}}